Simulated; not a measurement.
{"material": "amorphous As₅₀Te₄₀Se₁₀", "family": "infrared chalcogenide glasses", "design": {"base": "As", "second": "Se", "second_percent": 10, "third": "Te", "third_percent": 40, "fourth": null, "fourth_percent": 0}, "nominal_atomic_percent": {"As": 50.0, "Se": 10.0, "Te": 40.0}, "method": "One cell of this glass, which learned potentials quenched from the melt and DFT then relaxed. One cell's values scatter about the glass's. The melts were cooled under a load, which was chosen to bring six trial glasses near their measured densities. So fast a quench leaves more disorder than a real glass has, and the composition may really crystallise or unmix. VASP then calculated the cells in r²SCAN+rVV10 at one k-point, without spin. A cell counts as relaxed if no force is over 0.15 eV/Å. A learned potential proposes how the ions follow a strain or a field, and directions in which it slides are pinned. That can leave one cell's modulus a fifth too high. The moduli are Voigt's averages, an upper bound. Neighbours are counted within 0.4 Å of the sum of their covalent radii but not across four-membered rings, and their means are over the atoms. The mean bond length averages each kind of bond's median. The formation energy is from the elements' crystals and molecules, whose runs had their own cutoff and k-meshes, with no correction. The electrons' responses are plain r²SCAN's. The spectrum is of independent electrons on a finer mesh, with the empty bands raised by HSE06's shift. Tauc's line is fitted where α is 100,000 to 400,000 per cm. The index is at 1550 nm, from that spectrum alone. The index leaves out the defects' absorption, below the Tauc gap or under 0.25 eV in r²SCAN. A nearly gapless cell's index can be a fifth from the others'.", "check_against_measurements": {"summary": "Against measurements on chalcogenide films and glasses, this method's mean error, and its root-mean-square error in a change, were: density 3% low and 4% (32 cases, and 1 with no value); Young's modulus 14% low and 20% (32 cases); index 7% high and 11% (18 cases); dielectric constant κ 4% high and 24% (8 cases, and 2 with no value); Tauc gap 22% low and 29% (27 cases). Over amorphous materials of all sorts, they were 1% high and 2% for 50 bond lengths, and 1% high and 13% for 53 coordination numbers. Between like materials the Tauc gap did no better than predicting no change. There were too few cases to judge dielectric constant κ. No formation energy or thermal conductivity was compared.", "properties": {"density": {"bar": "met", "least_change_taken_as_resolved": "10%"}, "Young's modulus": {"bar": "missed, with an error in a change of 20%, against a bar of 13% and 44% for predicting no change", "least_change_taken_as_resolved": "22%"}, "refractive index": {"bar": "missed, with an error in a change of 11%, against a bar of 3.5% and 22% for predicting no change", "least_change_taken_as_resolved": "13%"}, "mean bond length": {"bar": "missed, with an error in a change of 2.7% among films, against a bar of 2% and 22% for predicting no change", "least_change_taken_as_resolved": "4%"}, "mean coordination number": {"bar": "missed, with an error in a change of 13% (15% among films), against a bar of 10% and 69% for predicting no change", "least_change_taken_as_resolved": "17%"}}, "failed": {"Tauc gap, between like materials": "an error in a change of 29%, against a bar of 9% and 24% for predicting no change"}}, "atoms_in_the_cell": {"As": 50, "Se": 10, "Te": 40}, "density_g_per_cm3": 5.26, "youngs_modulus_gpa": 22.152, "mean_coordination": 2.5, "mean_bond_length_angstrom": 2.588, "formation_energy_ev_per_atom": 0.098, "bulk_modulus_gpa": 18.037, "shear_modulus_gpa": 8.551, "failures": [], "structure_from_the_learned_potential": {"cubic_cell_side_angstrom": 14.488, "positions_angstrom": {"As": [[2.203, 1.777, 5.802], [7.417, 9.516, 7.246], [3.032, 3.503, 13.762], [11.238, 10.915, 1.315], [5.672, 8.525, 13.832], [13.007, 1.898, 6.528], [10.823, 10.621, 3.736], [8.886, 1.539, 4.182], [0.643, 6.942, 0.96], [14.418, 8.675, 2.61], [12.332, 11.353, 9.226], [3.592, 8.96, 0.669], [1.649, 8.425, 13.721], [0.734, 0.095, 12.662], [8.614, 3.112, 11.805], [10.437, 3.787, 6.236], [12.352, 7.33, 2.88], [8.988, 7.874, 1.707], [11.584, 5.617, 0.288], [9.577, 3.555, 8.575], [7.773, 8.424, 5.019], [5.401, 12.411, 6.543], [5.357, 13.25, 11.118], [5.426, 0.214, 5.488], [4.729, 10.985, 4.558], [3.225, 9.709, 8.552], [13.353, 5.363, 4.001], [12.795, 9.314, 6.194], [11.463, 5.363, 12.346], [1.62, 12.34, 11.917], [11.083, 8.339, 4.694], [11.005, 10.728, 7.191], [7.796, 11.83, 6.372], [11.12, 2.949, 12.047], [9.133, 5.686, 0.593], [8.02, 2.886, 1.305], [3.052, 4.305, 9.893], [4.347, 2.508, 2.765], [7.467, 1.508, 6.226], [8.275, 13.239, 12.74], [9.61, 12.795, 1.423], [1.444, 11.89, 1.04], [1.132, 9.835, 9.898], [9.893, 9.34, 14.41], [11.852, 12.622, 12.915], [5.06, 4.431, 7.247], [6.438, 3.608, 5.355], [11.682, 3.504, 3.455], [10.223, 14.2, 13.937], [5.349, 6.876, 7.284]], "Se": [[0.066, 11.232, 8.267], [8.538, 6.089, 12.83], [9.574, 9.106, 8.253], [13.235, 1.79, 4.156], [7.421, 1.996, 13.603], [0.779, 3.977, 9.114], [7.426, 0.789, 2.434], [11.853, 8.014, 13.926], [6.598, 8.117, 1.578], [11.7, 3.372, 9.661]], "Te": [[3.108, 6.444, 1.644], [13.283, 11.365, 4.616], [11.024, 0.128, 7.12], [9.888, 11.579, 11.442], [4.706, 9.041, 10.648], [3.438, 12.216, 13.786], [3.697, 1.274, 0.49], [1.963, 10.762, 5.132], [5.318, 7.457, 4.738], [12.292, 5.631, 6.418], [10.309, 13.843, 4.584], [8.516, 5.909, 9.187], [2.779, 7.238, 7.739], [5.577, 6.076, 12.7], [14.388, 13.999, 0.613], [13.032, 14.282, 11.227], [3.44, 2.253, 11.497], [0.376, 3.245, 14.217], [7.421, 11.765, 0.404], [14.45, 10.45, 13.926], [4.458, 12.852, 2.723], [3.058, 13.18, 9.804], [6.822, 0.01, 9.259], [6.534, 11.054, 10.217], [1.396, 4.207, 6.599], [0.431, 0.173, 6.952], [14.226, 7.598, 9.466], [11.58, 2.623, 1.005], [7.625, 10.863, 3.905], [8.531, 5.175, 5.054], [6.336, 4.264, 9.532], [9.119, 0.707, 10.579], [1.312, 7.97, 4.745], [12.232, 9.115, 10.676], [4.116, 1.214, 7.539], [2.207, 13.668, 4.183], [5.895, 4.414, 1.836], [2.201, 3.89, 3.253], [2.844, 6.275, 11.679], [14.143, 5.042, 12.213]]}}, "structure_relaxed_by_dft": {"cubic_cell_side_angstrom": 14.491, "positions_angstrom": {"As": [[2.083, 1.683, 5.574], [7.394, 9.454, 7.359], [3.077, 3.634, 13.664], [11.215, 10.992, 1.243], [5.633, 8.668, 13.876], [13.01, 1.754, 6.557], [10.754, 10.12, 3.491], [8.993, 1.612, 4.175], [0.541, 6.959, 0.933], [14.439, 8.723, 2.621], [12.284, 11.334, 9.263], [3.483, 8.955, 0.691], [1.598, 8.39, 13.639], [0.663, 0.069, 12.595], [8.475, 2.936, 11.766], [10.571, 3.813, 6.277], [12.431, 7.262, 2.966], [8.924, 8.095, 1.804], [11.412, 5.706, 0.303], [9.588, 3.548, 8.555], [7.922, 8.45, 5.119], [5.454, 12.438, 6.473], [5.243, 13.242, 11.04], [5.555, 0.209, 5.305], [4.823, 10.966, 4.478], [3.267, 9.615, 8.521], [13.621, 5.272, 3.937], [12.822, 9.285, 6.346], [11.368, 5.278, 12.38], [1.529, 12.257, 11.898], [11.266, 7.8, 5.068], [10.901, 10.553, 7.299], [7.874, 11.803, 6.577], [11.029, 2.858, 12.1], [8.932, 5.945, 0.598], [8.064, 2.867, 1.107], [2.997, 4.149, 9.913], [4.519, 2.826, 2.974], [7.53, 1.52, 6.208], [8.18, 13.263, 12.67], [9.602, 12.906, 1.402], [1.311, 11.863, 0.99], [1.148, 9.765, 9.821], [9.81, 9.431, 14.368], [11.78, 12.632, 12.838], [5.098, 4.378, 7.261], [6.56, 3.671, 5.389], [11.829, 3.507, 3.412], [10.169, 14.25, 13.847], [5.465, 6.844, 7.279]], "Se": [[0.016, 11.259, 8.255], [8.363, 6.756, 12.929], [9.511, 8.959, 8.455], [13.192, 1.659, 4.174], [7.23, 1.827, 13.557], [0.664, 3.862, 9.277], [7.447, 0.938, 2.444], [11.851, 8.074, 14.103], [6.524, 8.393, 1.684], [11.663, 3.313, 9.741]], "Te": [[3.073, 6.304, 1.291], [12.784, 11.321, 4.615], [10.968, 0.051, 7.098], [9.807, 11.589, 11.358], [4.642, 8.953, 10.709], [3.361, 12.185, 13.794], [3.329, 1.605, 0.955], [2.179, 10.861, 5.055], [5.535, 7.415, 4.715], [12.529, 5.678, 6.359], [10.285, 13.829, 4.552], [8.459, 5.819, 9.245], [2.897, 7.144, 7.707], [5.744, 6.233, 12.768], [14.285, 13.993, 0.541], [12.98, 14.271, 11.151], [3.546, 2.158, 11.549], [0.475, 3.312, 14.273], [7.503, 11.74, 0.368], [14.366, 10.416, 13.845], [4.658, 12.796, 2.566], [2.974, 13.032, 9.752], [6.636, 0.06, 9.157], [6.47, 11.012, 10.301], [1.205, 3.956, 6.741], [0.422, 14.452, 6.706], [14.227, 7.579, 9.381], [11.783, 2.571, 1.026], [8.001, 10.96, 4.053], [8.675, 5.279, 5.23], [6.28, 4.178, 9.635], [8.986, 0.671, 10.472], [1.429, 8.095, 4.73], [12.321, 9.1, 10.696], [4.077, 1.241, 7.233], [2.343, 13.827, 3.733], [6.117, 4.546, 1.824], [2.861, 4.71, 3.827], [2.784, 6.138, 11.663], [14.001, 5.135, 12.319]]}}, "run_times": ["melt and quench on a learned NEP in LAMMPS, and an anneal on PET-MAD-S 1.6, 6 runs (100 atoms): 758 to 792 s each on 4 vCPUs (Intel Xeon).", "r²SCAN+rVV10 relaxation in VASP, 6 runs (100 atoms): 1,428 to 2,679 s each on 16 vCPUs (AMD EPYC, Intel Xeon).", "r²SCAN response to a field in VASP, 2 runs (100 atoms): 2,045 to 7,191 s each on 16 vCPUs (AMD EPYC).", "r²SCAN+rVV10 force constants in VASP, 2 runs (100 atoms): 611 to 633 s each on 16 vCPUs (AMD EPYC, Intel Xeon).", "r²SCAN+rVV10 elastic constants in VASP, 5 runs (100 atoms): 718 to 1,018 s each on 16 vCPUs (AMD EPYC, Intel Xeon).", "HSE06 levels in VASP, 4 runs (100 atoms): 177 to 547 s each on 16 vCPUs (AMD EPYC, Intel Xeon).", "r²SCAN optical spectrum in VASP, 4 runs (100 atoms): 584 to 824 s each on 16 vCPUs (AMD EPYC).", "r²SCAN response to a field in VASP, with no result, 2 runs: 188 to 11,323 s each on 16 vCPUs (AMD EPYC, Intel Xeon).", "r²SCAN+rVV10 elastic constants in VASP, with no result: 1,336 s on 16 vCPUs (AMD EPYC)."]}